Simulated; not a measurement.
{"formula": "FeMoO4F", "space_group": "P4/nmm", "property": "relaxed structure and formation energy", "method": {"name": "r²SCAN+U (U = 2.5 eV on Fe and 2.7 eV on Mo)", "program": "dft", "known_error": "On oxides and halides with a U in our tests, it missed measured formation enthalpies by 0.03 eV per atom and volumes by 1% on average. Its competing phases and elements may have used any of our builds. Put on one zero, their energies agreed within 0.13 meV per atom in nine of ten, but about one magnetic run in fifty ended in another state."}, "notes": ["A learned potential took the relaxation's first steps, and DFT finished it. No distortion of lower symmetry was looked for, except any that an order of spins or orbitals brings, so the crystal may be unstable against one.", "The hull is built from a list of measured and predicted phases of these elements, in the same method. Most of those were relaxed by a learned potential and then loosely by DFT, which in a few left the potential's cell as it was.", "The energies of the metals with a U, and of O₂, F₂ and Cl₂, each have a shift that is fitted to measured formation enthalpies.", "In our tests on fluorides of Cr and Co, the method favoured the metal's higher valence by about 0.2 eV per metal atom, which bears on the energy above the hull.", "The formation energy is relative to Fe's fitted energy, Mo's fitted energy, O₂'s fitted energy and F₂'s fitted energy.", "Our list of phases has no other structure of this formula, so none was compared.", "Its gap is called direct or indirect in the zone of the magnetic cell, which is twice as large as the crystal's primitive cell and folds its bands.", "In our tests on oxides, the gap in r²SCAN with a U missed measured ones by 0.5 eV on average, and was about as often too wide as too narrow.", "r²SCAN+U can choose the wrong magnetic order, or give one to a crystal that really has none."], "values": {"formation_energy_eV_per_atom": -1.994, "energy_above_hull_meV_per_atom": 10, "band_gap_eV": 2.38, "gap_is_direct": true, "least_direct_gap_eV": 2.38, "density_g_per_cm3": 4.11, "volume_Å3_per_atom": 13.56, "magnetic_order": "antiferromagnetic", "kind_of_order_is_decided_in_this_method": true, "net_moment_μB_per_formula_unit": 0.0, "dimensions_of_bonding": 3, "is_polar": false, "nearest_neighbours_Å": {"Mo–O": 1.76, "Fe–F": 1.97}, "neighbours": {"Fe": "2 F at 1.97 and 2.05 Å and 4 O at 1.98 Å [FeF₂O₄ octahedron]", "Mo": "4 O at 1.76 Å [MoO₄ tetrahedron]", "O": "1 Mo at 1.76 Å and 1 Fe at 1.98 Å (Mo–O–Fe 148°)", "F": "2 Fe at 1.97 and 2.05 Å (180° apart)"}, "shortest_distances_of_other_pairs_Å": {"Fe–Mo": 3.59}, "lowest_mixture_of_other_formulas": [{"formula": "Fe2Mo3O12", "space_group": "Pbcn", "share_of_atoms": 0.809, "formation_energy_eV_per_atom": -1.854, "structure_is_from": "the Materials Project"}, {"formula": "FeF3", "space_group": "R-3c", "share_of_atoms": 0.191, "formation_energy_eV_per_atom": -2.638, "structure_is_from": "the Materials Project"}], "energy_above_that_mixture_meV_per_atom": 10}, "structure": {"origin_choice": 2, "cell": {"a": 6.872, "c": 4.021}, "sites": [["Fe", "2c", 0.25, 0.25, 0.26], ["Mo", "2a", 0.75, 0.25, 0], ["O", "8i", 0.25, 0.5373, 0.2455], ["F", "2c", 0.25, 0.25, 0.7497]], "relaxed_in": "r²SCAN+U (U = 2.5 eV on Fe and 2.7 eV on Mo)", "before_relaxation": {"source": "a calculated one from the Open Quantum Materials Database", "space_group": "P4/nmm", "origin_choice": 2, "cell": {"a": 6.798, "c": 4.017}, "sites": [["Fe", "2c", 0.25, 0.25, 0.2766], ["Mo", "2a", 0.75, 0.25, 0], ["O", "8i", 0.25, 0.5365, 0.2555], ["F", "2c", 0.25, 0.25, 0.7644]]}}, "notes_on_the_results": {"notes": ["Through its 4 O and 2 F, Fe shares corners with 2 Fe (Fe–F–Fe 180°) and 4 Mo. Through its 4 O, Mo shares corners with 4 Fe.", "The relaxed crystal is itself among the listed phases, one from OQMD.", "Occupations of the d shells' natural orbitals, out of 1 for each spin, with U = 2.5 eV on Fe and 2.7 eV on Mo: Fe, majority 0.99 × 4, 0.98 and minority 0.24, 0.19, 0.10, 0.08 × 2; Mo, 0.40 × 2, 0.39, 0.38, 0.37 in both spins."]}, "run_times": {"relaxation_and_ground_state": ["The learned potential PET-OMat, first guess at the structure, which DFT may not use (14 atoms): 9 s on 4 vCPUs (AMD EPYC).", "r²SCAN+U single point, 12 runs (spin-polarised): from 9 s (14 atoms, 54 k-points, light settings) to 30 s (28 atoms, 24 k-points, light settings) on 4 vCPUs (AMD EPYC), summing to 3.5 min.", "r²SCAN+U single point, 4 runs (28 atoms, spin-polarised): from 8 s (32 k-points, light settings) to 17 s (96 k-points) on 16 vCPUs (AMD EPYC), summing to 52 s.", "r²SCAN+U relaxation (14 atoms, 48 k-points, spin-polarised, 6 steps): 26 s on 4 vCPUs (AMD EPYC).", "r²SCAN+U relaxation, 2 runs (28 atoms, 96 k-points, spin-polarised, 6 steps): 33 to 42 s each on 16 vCPUs (AMD EPYC).", "r²SCAN+U single point (14 atoms, 48 k-points, light settings): 10 s on 4 vCPUs (AMD EPYC).", "r²SCAN+U single point with band energies, 2 runs (28 atoms, 96 k-points, spin-polarised): 18 s (bands at 4 k-points) and 35 s (bands at 53 k-points) on 16 vCPUs (AMD EPYC).", "Together these used 65 vCPU-minutes."]}}